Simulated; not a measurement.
{"formula": "AgBiCo2F8", "space_group": "Cmmm", "property": "magnetic ground state among collinear orders", "method": {"name": "r²SCAN+U (U = 2.3 eV on Co)", "program": "dft", "known_error": "On oxides and halides with a U in our tests, it told rightly whether a magnet has a net moment or is an antiferromagnet in 158 of 184, missed measured ordered moments by 0.3 μB on average, and gave an order to 10 of 11 that really have none. Its competing phases and elements may have used any of our builds. Put on one zero, their energies agreed within 0.13 meV per atom in nine of ten, but about one magnetic run in fifty ended in another state."}, "notes": ["The moments are spins alone, and a site's is that within a sphere whose radius is about 0.4 of its atom's shortest bond.", "The values with spin–orbit coupling rest on a further run, with no atom moved and the spins started along c. All the others leave it out.", "In our tests on five chlorides and bromides, the gap in r²SCAN with a U was up to 1.5 eV too narrow. We have tested no fluoride, whose gap may be several eV too narrow.", "With spin–orbit coupling a gap in r²SCAN+U is usually too narrow, so it needn't be nearer the real one than the gap without."], "caution": "Some of these results are doubtful; see the notes after them.", "structure": {"cell": {"a": 7.213, "b": 7.367, "c": 6.58}, "sites": [["Ag", "2a", 0, 0, 0], ["Bi", "2d", 0, 0, 0.5], ["Co", "4l", 0, 0.5, 0.2427], ["F", "4g", 0.3249, 0, 0], ["F", "4h", 0.3184, 0, 0.5], ["F", "8n", 0, 0.2279, 0.2685]], "relaxed_in": "r²SCAN+U (U = 2.3 eV on Co)", "starting_structure": "a calculated one from the Alexandria database"}, "values": {"magnetic_order": "antiferromagnetic", "kind_of_order_is_decided_in_this_method": true, "net_moment_μB_per_formula_unit": 0.0, "site_moments_μB": {"Co": [2.63, -2.63]}, "with_spin_orbit": {"sizes_of_spin_moments_μB": {"Co": 2.63}}, "without_it_on_the_same_k_points": {"sizes_of_spin_moments_μB": {"Co": 2.63}}, "list_of_orders": [{"order": "the ground state's order (spins opposed in all of the Co–Co pairs at 3.19 Å, all at 3.39 Å and all at 5.16 Å)", "energy_meV_per_magnetic_atom": -3.5}, {"order": "spins opposed in all of the Co–Co pairs at 3.19 Å, all at 3.39 Å and none at 5.16 Å", "energy_meV_per_magnetic_atom": -3.3}, {"order": "spins opposed in none of the Co–Co pairs at 3.19 Å, all at 3.39 Å and all at 5.16 Å", "energy_meV_per_magnetic_atom": -2.9}, {"order": "spins opposed in all of the Co–Co pairs at 3.19 Å, all at 3.39 Å and half at 5.16 Å", "energy_meV_per_magnetic_atom": -2.7}, {"order": "parallel spins", "energy_meV_per_magnetic_atom": 0}]}, "ground_state": {"method": "r²SCAN+U", "program": "dft", "energy_above_hull_meV_per_atom": 89}, "notes_on_the_results": {"notes": ["By their coarse meshes of k-points, the list's energies can be several meV off.", "Spins are opposed in all of the Co–Co pairs at 3.19 Å and in all at 3.39 Å. The spins form alternating (011) layers, 2.5 Å apart.", "This is the lowest state found from 13 collinear starts. The list's distances and energies, per Co, are from rougher runs with fewer k-points, on the structure relaxed from parallel spins. With the full k-points, and relaxed only where that promised a gain, this state lies 3.5 meV per Co below parallel spins. Relaxing this order promised next to no gain, so its structure is the one to which the parallel start relaxed. The list leaves out further states, from −2.4 up.", "The electrons with a U may settle in several states, and this is the lowest that a search found in this cell. A run that starts from free atoms' orbitals, with high parallel spins, ends instead in another insulating state. That lies 13 meV per atom above the lowest state that a search of the orbitals finds, with both on a starting guess that a learned potential had relaxed and DFT hadn't."]}}